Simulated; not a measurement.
{"formula": "Ca2Pd3Sb2", "space_group": "C2/m", "property": "plasma frequency and Fermi velocity", "method": {"name": "r²SCAN", "program": "The DFT code and BoltzTraP2 26.3.1", "known_error": "In our tests on 28 metals, its plasma frequencies missed the measured ones by 13% in the median and were mostly too high, most of all in the magnets Fe and FeSn, at 1.7 and 2.6 times the measured."}, "notes": ["BoltzTraP2 interpolated the bands from 396 irreducible k-points. The sums over the Fermi surface are at 300 K, without spin–orbit coupling. The plasma frequency is Drude's, unscreened. All electrons are taken to have one mean free path λ, which isn't calculated. Correlations that make electrons heavier are left out."], "structure": {"cell": {"a": 10.883, "b": 4.356, "c": 6.961, "beta": 112.6}, "sites": [["Ca", "4i", 0.3659, 0, 0.247], ["Pd", "2a", 0, 0, 0], ["Pd", "4i", 0.1153, 0, 0.4351], ["Sb", "4i", 0.351, 0, 0.7697]], "relaxed_in": "r²SCAN", "starting_structure": "a calculated one from the Alexandria database"}, "values": {"plasma_frequency_eV": 3.67, "rms_fermi_velocity_1e5_m_per_s": 5.16, "resistivity_times_mean_free_path_1e-16_ohm_m2": 20.8, "lowest_plasma_frequency_eV": 2.31, "highest_plasma_frequency_eV": 4.72, "resistivity_times_mean_free_path_along_best_axis_1e-16_ohm_m2": 14.1, "resistivity_times_mean_free_path_along_worst_axis_1e-16_ohm_m2": 42.4}, "ground_state": {"method": "r²SCAN", "program": "dft", "energy_above_hull_meV_per_atom": 91, "magnetic_order": "none"}, "notes_on_the_results": {"notes": ["The plasma frequency is 4.72 eV along b, 3.56 at 20° from [101] and 2.31 at 7° from [10−1], with a root mean square of 3.67. On their own k-mesh, these sums have 0.42 states per eV and atom at the Fermi level.", "The resistivity times λ is 14.1 × 10⁻¹⁶ Ω m² along b, 20.2 at 16° from [101] and 42.4 at 11° from [10−1], with a harmonic mean of 20.8."]}, "run_times": {"this_property": ["r²SCAN single point with band energies, 3 runs (7 atoms, 288 k-points): from 6 s (bands at 144 k-points) to 28 s (bands at 320 k-points) on 16 vCPUs, summing to 41 s.", "BoltzTraP2, band interpolation and Boltzmann transport, 2 runs (7 atoms, 5 bands): 5 s (144 irreducible k-points) and 6 s (396 irreducible k-points) on 4 vCPUs (AMD EPYC).", "Together these used 12 vCPU-minutes."]}}